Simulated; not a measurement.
{"formula": "Pd5SnSi", "space_group": "P4/mmm", "property": "Bader charges", "method": {"name": "r²SCAN, with Bader's analysis of the density", "program": "our DFT code", "known_error": "In our tests on over 100 crystals, our DFT code's and VASP's mean charges of an element differed by 0.01 e in the median, and by about 0.3 e at most, in perchlorates, where our DFT code's match a calculation with all the electrons."}, "notes": ["A Bader charge is not an oxidation state: in a salt it's usually smaller, and in an alloy it also counts how the atoms share the space.", "Our own script averages the atoms' charges, and gives any maximum of the density on a bond between two like atoms of a non-metal or metalloid to those atoms.", "Electrons between the atoms, as in an electride, count as an atom's unless the density has a maximum there.", "The values leave out spin–orbit coupling."], "structure": {"cell": {"a": 3.972, "c": 6.944}, "sites": [["Pd", "1a", 0, 0, 0], ["Pd", "4i", 0, 0.5, 0.2958], ["Sn", "1c", 0.5, 0.5, 0], ["Si", "1b", 0, 0, 0.5]], "relaxed_in": "r²SCAN", "starting_structure": "a calculated one from the Materials Project"}, "values": {"mean_charges_e": {"Pd": -0.36, "Sn": 0.84, "Si": 0.95}, "mean_basin_volumes_Å3": {"Pd": 16.7, "Sn": 15.8, "Si": 10.1}}, "ground_state": {"method": "r²SCAN", "program": "our DFT code", "energy_above_hull_meV_per_atom": 0, "magnetic_order": "none"}, "run_times": {"this_property": ["Our DFT code, r²SCAN single point with Bader charges (7 atoms, 810 k-points): 12 s on 4 vCPUs (AMD EPYC)."]}}